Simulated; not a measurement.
{"formula": "Tl2WOF5", "space_group": "I4mm", "property": "magnetic ground state among collinear orders", "method": {"name": "r²SCAN+U+rVV10 (U = 3 eV on W)", "program": "dft", "known_error": "On oxides and halides with a U in our tests, it told rightly whether a magnet has a net moment or is an antiferromagnet in 158 of 184, missed measured ordered moments by 0.3 μB on average, and gave an order to 10 of 11 that really have none. Its competing phases and elements may have used any of our builds. Put on one zero, their energies agreed within 0.13 meV per atom in nine of ten, but about one magnetic run in fifty ended in another state."}, "notes": ["The moments are spins alone, and a site's is that within a sphere whose radius is about 0.4 of its atom's shortest bond. That holds only a third to three quarters of a 4d or 5d ion's spin.", "A label such as F2 counts that element's sites, in the structure's order.", "The values with spin–orbit coupling rest on a further run, with no atom moved and the spins started along c. All the others leave it out.", "The magnetic orders were compared without spin–orbit coupling, which is strong on W, and can change which is lowest.", "A U can give moments to a compound with one d electron that really has none, as it does the metal SrVO₃, and VO₂, whose ions really pair."], "caution": "Some of these results are doubtful; see the notes after them.", "values": {"magnetic_order": "ferromagnetic", "kind_of_order_is_decided_in_this_method": false, "net_moment_μB_per_formula_unit": 1.0, "magnetisation_T": 0.074, "site_moments_μB": {"W": 0.37, "O": -0.06, "F2": 0.03}, "with_spin_orbit": {"sizes_of_spin_moments_μB": {"W": 0.36}, "net_spin_moment_μB_per_formula_unit": 0.98}, "without_it_on_the_same_k_points": {"sizes_of_spin_moments_μB": {"W": 0.37}, "net_spin_moment_μB_per_formula_unit": 1.0}, "list_of_orders": [{"order": "parallel spins", "energy_meV_per_magnetic_atom": 0}, {"order": "spins opposed in all of the W–W pairs at 5.99 Å and half at 6.10 Å", "energy_meV_per_magnetic_atom": 0.0}, {"order": "spins opposed in half of the W–W pairs at 5.99 Å and half at 6.10 Å", "energy_meV_per_magnetic_atom": 0.0}, {"order": "spins opposed in none of the W–W pairs at 5.99 Å and all at 6.10 Å", "energy_meV_per_magnetic_atom": 0.1}]}, "structure": {"cell": {"a": 5.986, "c": 8.796}, "sites": [["Tl", "4b", 0, 0.5, 0], ["W", "2a", 0, 0, 0.2528], ["O", "2a", 0, 0, 0.45], ["F", "2a", 0, 0, 0.0225], ["F", "8c", 0.2302, 0.2302, 0.2236]], "relaxed_in": "r²SCAN+U+rVV10 (U = 3 eV on W)", "starting_structure": "a calculated one from the Alexandria database"}, "ground_state": {"method": "r²SCAN+U+rVV10", "program": "dft", "energy_above_hull_meV_per_atom": 7}, "notes_on_the_results": {"notes": ["By their coarse meshes of k-points, the list's energies can be several meV off.", "The lowest orders that were compared lie within 1 meV per magnetic atom of each other, so in this method the crystal would order only below about 10 K, if at all, unless other pairs of spins couple more strongly.", "The crystal's strongest bonds, judged by their lengths, formed layers before its relaxation, and now form a three-dimensional network.", "The magnetic order is undecided, since the lowest states are too close to rank with confidence. One of them has opposed spins and no net moment, and the values are for another.", "This is the lowest state found from five collinear starts. The list's distances and energies, per W, are from rougher runs with fewer k-points, on the structure relaxed from parallel spins. With the full k-points, and relaxed only where that promised a gain, the best other state lies within 0.1 meV per W of it. The gap depends on the order: in r²SCAN+U+rVV10 and on the same k-points, another state, with opposed spins and no net moment, has a gap that is 0.12 eV wider. The list leaves out the state without moments, which lies at +956.", "The electrons with a U may settle in several states, and this is the lowest that a search found in this cell.", "The gap in r²SCAN+U+rVV10 may be too narrow, but a U on Mo or W can also open a gap in a crystal that is really a metal."]}}